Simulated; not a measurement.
{"formula": "V6PtAl5", "space_group": "Immm", "property": "electric field gradients and quadrupole couplings", "method": {"name": "r²SCAN", "program": "dft", "known_error": "These runs use the DFT code's usual PAW data, as the ground state did."}, "notes": ["The gradients are for atoms at rest. Vzz is the tensor's principal value of largest size. A coupling is the size of eQVzz/h, for the isotope's tabulated quadrupole moment Q (Stone, IAEA, INDC(NDS)-0833, 2021). A site's number counts its element's sites in the structure's order.", "Spin–orbit coupling is left out, which can move the gradients at and beside Pt. In our tests it moved some heavy elements' by next to nothing, and Bi's in Bi₂Se₃ by over half.", "We haven't compared a gradient at Pt with measurement, so the known error doesn't cover it.", "The gradients are those of the magnetic state, whose order, uneven filling of the orbitals or slight distortion can give a site a gradient or an asymmetry that the structure's symmetry forbids. Where it makes a site's atoms differ, the largest is given. An NQR line leaves out the hyperfine field of that order, which would split it.", "The remaining notes are on the crystal's structure and ground state.", "r²SCAN can give a metal moments that are too large, or that the real one lacks, and can choose the wrong order.", "r²SCAN's large moments on V made several metals' volumes over 5% too large in our tests."], "structure": {"cell": {"a": 3.986, "b": 8.19, "c": 10.658}, "sites": [["V", "4g", 0, 0.2696, 0], ["V", "8l", 0, 0.2399, 0.3307], ["Pt", "2b", 0, 0.5, 0.5], ["Al", "2c", 0.5, 0.5, 0], ["Al", "4i", 0, 0, 0.1473], ["Al", "4j", 0.5, 0, 0.3229]], "relaxed_in": "r²SCAN", "starting_structure": "a calculated one from the Alexandria database"}, "values": {"sites": {"V1": {"Vzz_1e21_V_per_m2": -1.59, "asymmetry": 0.06, "isotope": "51V", "quadrupole_coupling_size_MHz": 2.0, "highest_NQR_line_MHz": 0.428}, "V2": {"Vzz_1e21_V_per_m2": 1.08, "asymmetry": 0.19, "isotope": "51V", "quadrupole_coupling_size_MHz": 1.36, "highest_NQR_line_MHz": 0.29}, "Pt": {"Vzz_1e21_V_per_m2": -21.5, "asymmetry": 0.34, "Vzz_axis": "along b"}, "Al1": {"Vzz_1e21_V_per_m2": -3.1, "asymmetry": 0.51, "isotope": "27Al", "quadrupole_coupling_size_MHz": 11.0, "highest_NQR_line_MHz": 3.16}, "Al2": {"Vzz_1e21_V_per_m2": -1.15, "asymmetry": 0.77, "isotope": "27Al", "quadrupole_coupling_size_MHz": 4.09, "highest_NQR_line_MHz": 1.12}, "Al3": {"Vzz_1e21_V_per_m2": -2.81, "asymmetry": 0.43, "isotope": "27Al", "quadrupole_coupling_size_MHz": 9.98, "highest_NQR_line_MHz": 2.89}}}, "ground_state": {"method": "r²SCAN", "program": "dft", "energy_above_hull_meV_per_atom": null, "magnetic_order": "antiferromagnetic"}, "notes_on_the_results": {"notes": ["By Löwdin's projections in the DFT code, Pt's d orbitals hold 9.00 electrons, and dxy + dx²−y² − (dxz + dyz)/2 − dz² is −0.02, with z along the axis of Vzz. These counts move charge from anions to cations, so they compare only between sites with like neighbours, and to about 0.03 electron. A positive imbalance makes Vzz more positive, but uneven p orbitals, which aren't counted, often outweigh it.", "The gradient at Pt is what is left of large parts that cancel.", "At V1, V2, Al1, Al2 and Al3, a coarser mesh of k-points may change the gradient by up to a quarter, or by 0.04 × 10²¹ V/m² where it is small.", "The remaining notes are on the crystal's structure and ground state.", "We don't give the energy above the hull, which is in doubt."]}, "run_times": {"this_property": ["r²SCAN single point with electric field gradients (12 atoms, 1,080 k-points, spin-polarised): 2.1 min on 16 vCPUs (Intel Xeon).", "r²SCAN single point with electric field gradients on a coarser k-mesh as a check (12 atoms, 540 k-points, spin-polarised): 3.8 min on 4 vCPUs (Intel Xeon).", "r²SCAN single point (12 atoms, 540 k-points, spin-polarised): 49 s on 16 vCPUs (AMD EPYC).", "Together these used 62 vCPU-minutes."]}}